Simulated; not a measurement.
{"formula": "MnCuAs", "space_group": "Pnma", "property": "surface energy and work function", "of": {"face": "(1 0 0)", "termination": "Mn, with Cu at 0.52 Å beneath it as cut"}, "method": {"name": "r²SCAN on a slab", "program": "dft", "known_error": "In our r²SCAN tests on four faces of Fe and Ni, work functions were 0.25 to 1.0 eV too low, and Fe's mean surface energy matched measurement; other magnets' are untested."}, "notes": ["The slab was started in the crystal's magnetic order, and no other was tried at the face.", "The surface stress is rough: in our test on one face of a metal, it went from 0.8 to 1.9 N/m with the mesh and the thickness.", "The moments are sizes, for each element's outermost atoms, however deep those lie. Each is within a sphere whose radius is about 0.4 of its atom's shortest bond, so a change in that bond at the face changes the value by that alone.", "The slab is bare and stoichiometric. A learned potential (PET-OMat) chose its cut and starting positions, from which r²SCAN relaxed it. A reconstruction may have been missed, and no other thickness was tried.", "The remaining notes are on the crystal's structure and ground state.", "r²SCAN can choose the wrong magnetic order, or give one to a crystal that really has none."], "caution": "The crystal's structure or ground state is in some doubt; see the notes after the results.", "values": {"surface_energy_J_per_m2": 0.88, "work_function_eV": 3.22, "tensile_surface_stress_averaged_over_directions_N_per_m": -1.0, "outer_atoms_move_out_from_slab_middle_A": {"Mn": -0.43}, "moment_within_spheres_of_topmost_atoms_μB": {"Mn": 3.98}, "their_moment_within_spheres_in_the_crystal_μB": {"Mn": 4.03}}, "structure": {"cell": {"a": 6.554, "b": 3.845, "c": 7.22}, "sites": [["Mn", "4c", 0.0388, 0.25, 0.1768], ["Cu", "4c", 0.1182, 0.25, 0.5567], ["As", "4c", 0.2425, 0.25, 0.875]], "relaxed_in": "r²SCAN", "starting_structure": "a calculated one from the Materials Project", "slab": {"atoms": 24, "thickness_A": 13.1, "surface_cell": {"a": 3.84, "b": 7.22, "gamma": 90.0}}}, "ground_state": {"method": "r²SCAN", "program": "dft", "energy_above_hull_meV_per_atom": 49, "magnetic_order": "antiferromagnetic"}, "notes_on_the_results": {"notes": ["The cut breaks 14.4 Mn–As (2.69 Å), 14.4 Mn–Cu (2.91 Å), 7.2 Cu–As (2.51 Å), 7.2 Cu–Cu (2.60 Å) and 7.2 Mn–Mn (3.24 Å) bonds per nm², for the two new faces together.", "The remaining notes are on the crystal's structure and ground state.", "Calculated moments can open a gap as narrow as this crystal's in one that is really a metal, as r²SCAN's do in TaSe₂, though a real gap may also be wider."]}, "run_times": {"this_property": ["The learned potential PET-OMat, first guess at the structure, which DFT may not use (12 atoms): 9 s on 4 vCPUs (AMD EPYC).", "The learned potential PET-OMat, screening and relaxations of candidate slabs, 3 runs (at most 96 atoms): from 66 s (1 face) to 6.3 min (13 faces) on 16 vCPUs (AMD EPYC), summing to 9.0 min.", "r²SCAN relaxation in a fixed cell, 3 runs (spin-polarised, cell with vacuum): from 2.7 min (24 atoms, 50 k-points, 6 steps) to 7.8 min (48 atoms, 30 k-points, 8 steps) on 16 vCPUs (Intel Xeon), summing to 18 min.", "r²SCAN single point, 6 runs (spin-polarised): from 56 s (12 atoms, 1,248 k-points) to 7.5 min (48 atoms, 72 k-points, cell with vacuum) on 16 vCPUs, summing to 21 min.", "r²SCAN single point with band energies (60 atoms, 48 k-points, bands at 14 k-points, spin-polarised, cell with vacuum): 13 min on 16 vCPUs (Intel Xeon).", "Together these used 16 vCPU-hours.", "These runs were for 3 cuts of its faces together."]}}